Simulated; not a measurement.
{"formula": "Ba5(BO3)3F", "space_group": "Pnma", "property": "relaxed structure and ground state", "method": {"name": "PBE", "program": "dft", "in_general": "The crystal is relaxed with density functional theory in a plane-wave PAW code, using PBE, a GGA functional, with spin. DFT starts from a learned potential's guess (PET-MAD or PET-OMat) where that lies near the starting structure, and from the starting structure too where the guess goes far. A few collinear magnetic orders are tried wherever a moment survives, and the relaxation keeps the starting symmetry unless such an order lowers it. All this is at 0 K, for perfectly ordered crystals, without zero-point energy, spin–orbit coupling, a Hubbard U or long-range dispersion forces."}, "values": {"volume_Å3_per_atom": 16.71, "density_g_per_cm3": 4.87, "formation_energy_eV_per_atom": -2.901, "band_gap_eV": 4.02, "least_direct_gap_eV": 4.02, "magnetic_order": "none"}, "structure": {"cell": {"a": 7.73, "b": 15.036, "c": 10.349}, "sites": [["Ba", "4c", 0.2141, 0.25, 0.0199], ["Ba", "8d", 0.0233, 0.6108, 0.255], ["Ba", "8d", 0.2558, 0.1184, 0.3752], ["B", "4c", 0.2246, 0.25, 0.6141], ["B", "8d", 0.1992, 0.0408, 0.0618], ["O", "4c", 0.0715, 0.25, 0.5443], ["O", "4c", 0.2217, 0.25, 0.7494], ["O", "4c", 0.3834, 0.25, 0.551], ["O", "8d", 0.097, 0.0909, 0.1455], ["O", "8d", 0.2258, 0.0379, 0.606], ["O", "8d", 0.2254, 0.0682, 0.9342], ["F", "4c", 0.3793, 0.25, 0.2369]], "relaxed_in": "PBE", "starting_structure": "a measured one from the Crystallography Open Database", "before_relaxation": {"space_group": "Pnma", "cell": {"a": 7.608, "b": 14.83, "c": 10.287}, "sites": [["Ba", "4c", 0.2123, 0.25, 0.0207], ["Ba", "8d", 0.0262, 0.6101, 0.2517], ["Ba", "8d", 0.2441, 0.1195, 0.3737], ["B", "4c", 0.2194, 0.25, 0.6147], ["B", "8d", 0.1996, 0.0407, 0.0597], ["O", "4c", 0.0654, 0.25, 0.5461], ["O", "4c", 0.2187, 0.25, 0.7494], ["O", "4c", 0.3794, 0.25, 0.5507], ["O", "8d", 0.0919, 0.0884, 0.1428], ["O", "8d", 0.2193, 0.0373, 0.6052], ["O", "8d", 0.2265, 0.0685, 0.9336], ["F", "4c", 0.3984, 0.25, 0.2351]]}}, "measured": ["Measured at an unlisted temperature: a = 7.608 Å, b = 14.830 Å and c = 10.287 Å (Rashchenko et al., Journal of Applied Crystallography, 2013; COD 2300387). The relaxed volume is 3.6% larger. In the measured cell, the relaxed fractional coordinates put every atom within 0.15 Å of its measured place."], "notes_on_the_results": {"notes": ["Relaxed Ba₅(BO₃)₃F: space group Pnma, 72 atoms in the primitive cell, 16.71 Å³ per atom, 4.87 g/cm³", "Neighbours: Ba1 has 1 F at 2.58 Å and 7 O at 2.66 to 2.87 Å. Ba2 has 9 O at 2.64 to 3.29 Å. Ba3 has 1 F at 2.62 Å and 6 O at 2.68 to 3.00 Å [1 more O at 3.65 Å]. B1 and B2 have 3 O at 1.39 to 1.40 Å. O1, O2 and O3 have 1 B at 1.39 to 1.40 Å and 5 Ba at 2.66 to 3.06 Å. O4 has 1 B at 1.39 Å and 4 Ba (3 at 2.68 to 2.87 and 1 at 3.29 Å). O5 has 1 B at 1.40 Å and 3 Ba (1 at 2.64, 1 at 2.69 and 1 at 2.71 Å). O6 has 1 B at 1.40 Å and 4 Ba at 2.76 to 2.88 Å. F has 3 Ba (1 at 2.58 and 2 at 2.62 Å). The shortest Ba–B distance is 3.09 Å and Ba–Ba 3.87 Å.", "Formation energy: −2.901 eV per atom, from bcc Ba (space group Im-3m), α-rhombohedral B (space group R-3m), O₂ molecules and F₂ molecules.", "Magnetism: no moments survive from a start with parallel spins.", "Band gap (PBE): 4.02 eV, direct, at Γ."]}, "run_times": {"this_calculation": ["The learned potential PET-MAD, first guess at the structure, which DFT may not use (72 atoms): 19 s on 4 vCPUs (AMD EPYC).", "PBE single point, 2 runs (72 atoms): 16 s (36 k-points) and 19 s (12 k-points, spin-polarised) on 16 vCPUs (AMD EPYC).", "PBE relaxation (72 atoms, 12 k-points, 6 steps): 20 s on 16 vCPUs (AMD EPYC).", "PBE single point with band energies, 2 runs (72 atoms, 12 k-points): 17 s (bands at 4 k-points) and 31 s (bands at 28 k-points) on 16 vCPUs.", "Together these used 29 vCPU-minutes."]}}